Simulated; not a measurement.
{"formula": "Cu2InAl3", "space_group": "P-4m2", "property": "relaxed structure and formation energy", "method": {"name": "r²SCAN", "program": "dft", "known_error": "On alloys and other crystals with few anions or none in our tests, it missed measured formation enthalpies by 0.05 eV per atom and volumes by 1.5% on average. Its competing phases and elements may have used any of our builds. Put on one zero, their energies agreed within 0.13 meV per atom in nine of ten, but about one magnetic run in fifty ended in another state."}, "notes": ["A learned potential took the relaxation's first steps, and DFT finished it. No distortion of lower symmetry was looked for, except any that an order of spins or orbitals brings, so the crystal may be unstable against one.", "The hull is built from a list of measured and predicted phases of these elements, in the same method. Most of those were relaxed by a learned potential and then loosely by DFT, which in a few left the potential's cell as it was.", "In our tests the cohesive energies of 22 transition metals missed by 0.4 eV per atom on average, and a compound carries its elements' errors in proportion.", "The states at the Fermi level are averaged over about 0.1 eV.", "A label such as Al1 counts that element's sites, in the structure's order.", "The formation energy is relative to fcc Cu, tetragonal In and fcc Al.", "Our list of phases has no other structure of this formula, so none was compared."], "structure": {"cell": {"a": 4.153, "c": 5.89}, "sites": [["Cu", "2g", 0, 0.5, 0.2661], ["In", "1a", 0, 0, 0], ["Al", "1b", 0.5, 0.5, 0], ["Al", "1c", 0.5, 0.5, 0.5], ["Al", "1d", 0, 0, 0.5]], "relaxed_in": "r²SCAN", "before_relaxation": {"source": "a calculated one from the Open Quantum Materials Database", "space_group": "P-4m2", "cell": {"a": 4.178, "c": 5.906}, "sites": [["Cu", "2g", 0, 0.5, 0.268], ["In", "1a", 0, 0, 0], ["Al", "1b", 0.5, 0.5, 0], ["Al", "1c", 0.5, 0.5, 0.5], ["Al", "1d", 0, 0, 0.5]]}}, "values": {"formation_energy_eV_per_atom": -0.131, "energy_above_hull_meV_per_atom": 53, "cohesive_energy_eV_per_atom": 3.63, "band_gap_eV": 0.0, "states_at_fermi_level_per_eV_per_atom": 0.26, "unenhanced_sommerfeld_coefficient_mJ_per_K2_per_mol_of_atoms": 0.61, "density_g_per_cm3": 5.28, "volume_Å3_per_atom": 16.93, "magnetic_order": "none", "dimensions_of_bonding": 3, "is_polar": false, "nearest_neighbours_Å": {"Cu–Al": 2.49, "Cu–In": 2.6}, "neighbours": {"Cu": "6 Al (4 at 2.49 and 2 at 2.60 Å) and 2 In at 2.60 Å", "In": "4 Cu at 2.60 Å and 6 Al (4 at 2.94 and 2 at 2.95 Å)", "Al1": "4 Cu at 2.60 Å, 4 In at 2.94 Å and 2 Al at 2.95 Å", "Al2": "4 Cu at 2.49 Å and 6 Al (4 at 2.94 and 2 at 2.95 Å)", "Al3": "4 Cu at 2.49 Å, 4 Al at 2.94 Å and 2 In at 2.95 Å"}, "lowest_mixture_of_other_formulas": [{"formula": "CuAl2", "space_group": "Fm-3m", "share_of_atoms": 0.5, "formation_energy_eV_per_atom": -0.211, "structure_is_from": "the Materials Project"}, {"formula": "CuAl", "space_group": "C2/m", "share_of_atoms": 0.333, "formation_energy_eV_per_atom": -0.238, "structure_is_from": "the Materials Project"}, {"formula": "In", "share_of_atoms": 0.167}], "energy_above_that_mixture_meV_per_atom": 53}, "notes_on_the_results": {"notes": ["No lower state came from starting with parallel spins."]}, "run_times": {"relaxation_and_ground_state": ["The learned potential PET-MAD, first guess at the structure, which DFT may not use (6 atoms): 15 s on 4 vCPUs (AMD EPYC).", "r²SCAN single point, 5 runs (6 atoms): from 5 s (96 k-points, spin-polarised) to 20 s (294 k-points, spin-polarised, light settings) on 4 vCPUs, summing to 68 s.", "r²SCAN relaxation (6 atoms, 392 k-points, 5 steps): 8 s on 4 vCPUs (AMD EPYC).", "r²SCAN single point with band energies (6 atoms, 490 k-points, bands at 207 k-points): 35 s on 4 vCPUs (Intel Xeon).", "Together these used 8.4 vCPU-minutes."]}}